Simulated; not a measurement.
{"series": "O₂ molecules in amorphous In–Ga–Zn oxide (In:Ga:Zn = 1:4:1)", "what_changes": "the site", "about": "These values are gathered from the members' own records, and the series may have further members that aren't given here. A pair of members is compared in the methods that have both. The methods disagree on it if two put it in opposite orders, each by more than any stated margin, and it's otherwise too close to tell if one is within that margin. Signs are counted likewise. A percentage is null where the mean size is within the margin. Agreement between methods doesn't show that they're right.", "quantities": [{"quantity": "the barrier of the lowest hop found at charge 0 (O₂ moves to another place), in eV", "methods_and_checks": ["Plane-wave PAW DFT in our DFT code, in periodic amorphous cells of about 72 metal atoms that a learned potential quenched and r²SCAN relaxed. r²SCAN found the structures, and the hybrids are single points there. DD-PBE0 has 1/ε∞ of exact exchange, and HISS is a double range-separated hybrid. Each site is an O that was chosen beside its cell's widest void. \"HSE06, relaxed\" is no single point, but has each structure converged again in HSE06. At each charge DFT relaxed starting structures about the site. Where a first round of those gave a form of the wanted sort, with an even number of electrons, a learned potential proposed more. The lowest form of that sort was taken, which needn't be the lowest in the cell. Where hops were searched, it then settled, step by step, into any lower minimum that it reaches with its charge kept, either over less than 0.2 eV or, if that minimum is no hop away, by a way no higher than its lowest hop. The film wasn't annealed about it. The two added O stay bonded: as a molecule at 0, a superoxide at −1 and a peroxide at −2. Unlike other even forms, the molecule was relaxed with spin, as a triplet, and has to keep at least 1.4 of its spin of 2 on its own atoms. Two separate added O may lie lower, and so may the charge −4, as two oxide ions. The first starts lay within about 3.5 Å of the chosen O, and were followed wherever they relaxed to. No dispersion correction was added, which would lower a molecule's energy in the film. Its turning and rattling are treated as harmonic vibrations, which is crude in a wide void. A hop moves the defect by over 1.5 Å, or changes which anions are bonded to each other. It keeps its charge all the way, and in r²SCAN has a barrier back of at least 0.15 eV. Ways on which the charge leaves for a band weren't aimed at, and don't count. A hop may only cross the void that it's in, and leaving that can take several times as much, so the lowest doesn't show how mobile it is. It starts beside its cell's widest void, so the barriers to leaving that are probably higher than those between narrower places. Only the triplet's moves to other voids were aimed at, and at most sites only to those in which the molecule has at least 1.6 of its spin. That shuts out narrow voids, and any where it shares its spin with the film's O. A way counts if it keeps 1.4 at every minimum, though it may have less at a saddle. Splitting, or bonding to the film's O as a singlet, may be easier. A hop's barrier is r²SCAN's highest saddle over the start, with no zero-point energy or correction for images. Where it has several, those within 0.1 eV of that one were tested too, and some lower ones, as where its prefactor is large. Its rate adds the waiting time over any of them that lengthens the wait by a quarter or more in some method. An untested one may still be the slowest. A rate is along that one way, and counts no time in any minimum but the start. A hop's end may fall further. A single hop may be undone, so these aren't the activation energies of diffusion. A hop is a site's lowest of its sort in r²SCAN, even where the defect would sooner ionise. A site has no value where none of that sort was converged, and may have none where its search suggests a lower one, so those that have one needn't be typical. Nor has it one in a method in which the hop is shallow, with a filled level at its start or a counted saddle over the conduction edge or within 0.3 eV of it. Of a site's hops that end with the same sort of bonds among anions, only the lowest counts, and none does where a lower way was left unjoined. At 14 sites of seven such defects in two compositions, r²SCAN's search was repeated with about twice the starts and paths. Two, of F and Cl in an O's place, found lower starts and hadn't ended. Of the others' 14 lowest barriers, eight stayed within 0.05 eV, and six fell, by 3 to 23%, so a lower hop is often missed. Converged again in cells four times as large, in r²SCAN at the lower cutoff, 13 barriers moved by 0.06 eV (root mean square; 4% of their mean), and one of them by about 20%. Another, which moves 26 atoms, didn't converge there. At the same structures, 94 r²SCAN barriers, none of them O₂'s, differed in VASP by 0.05 eV (root mean square; 4% of their mean), and the oxide ion's by 9%. Against the RPA at the same structures, 131 barriers of F, Cl, N₂ and the oxide ion differed by 8% in r²SCAN, 4% in HSE06, 5% in DD-PBE0 and 14% in HISS (root mean squares, over their mean of 1.3 eV). These defects' prefactors weren't tested, and nor was the harmonic approximation. We know of no measured barrier or rate that is surely this defect's, so these values are unchecked."], "members": [{"member": "cell 1, site 92", "note": "With electrons at the conduction edge, in some method it may sooner change its charge.", "r²SCAN": 2.2, "HSE06": 2.24, "DD-PBE0": 2.23, "HISS": 2.23, "HSE06, relaxed": 2.25}, {"member": "cell 2, site 144", "note": "With electrons at the conduction edge, in some method it may sooner change its charge.", "r²SCAN": 1.65, "HSE06": 1.71, "DD-PBE0": 1.69, "HISS": 1.71, "HSE06, relaxed": 1.71}, {"member": "cell 3, site 74", "note": "With electrons at the conduction edge, in some method it may sooner change its charge.", "r²SCAN": 1.53, "HSE06": 1.6, "DD-PBE0": 1.61, "HISS": 1.62, "HSE06, relaxed": 1.58}, {"member": "cell 4, site 124", "note": "With electrons at the conduction edge, in some method it may sooner change its charge.", "r²SCAN": 3.3, "HSE06": 3.59, "DD-PBE0": 3.66, "HISS": 3.9, "HSE06, relaxed": 3.55}, {"member": "cell 6, site 122", "note": "With electrons at the conduction edge, in some method it may sooner change its charge.", "r²SCAN": 2.96, "HSE06": 3.23, "DD-PBE0": 3.25, "HISS": 3.35, "HSE06, relaxed": 3.2}, {"member": "cell 7, site 104", "note": "With electrons at the conduction edge, in some method it may sooner change its charge.", "r²SCAN": 1.43, "HSE06": 1.57, "DD-PBE0": 1.6, "HISS": 1.68, "HSE06, relaxed": 1.54}, {"member": "cell 8, site 129", "note": "With electrons at the conduction edge, in some method it may sooner change its charge.", "r²SCAN": 1.89, "HSE06": 1.91, "DD-PBE0": 1.88, "HISS": 1.77, "HSE06, relaxed": 1.88}], "agreement": {"margin": 0.05, "all methods": {"on_each_member's_sign": {"agree": 7, "disagree": 0}, "on_each_pair's_order": {"agree": 19, "disagree": 1, "too_close_to_tell": 1}}, "HSE06 against r²SCAN": {"on_each_member's_sign": {"agree": 7, "disagree": 0}, "on_each_pair's_order": {"agree": 20, "disagree": 0, "too_close_to_tell": 1}, "mean_difference": 0.127, "mean_absolute_difference_as_percent_of_the_mean_size": 5.9, "mean_absolute_difference_in_changes_between_members_as_percent_of_their_mean_size": 15.0}, "DD-PBE0 against r²SCAN": {"on_each_member's_sign": {"agree": 7, "disagree": 0}, "on_each_pair's_order": {"agree": 20, "disagree": 0, "too_close_to_tell": 1}, "mean_difference": 0.137, "mean_absolute_difference_as_percent_of_the_mean_size": 6.6, "mean_absolute_difference_in_changes_between_members_as_percent_of_their_mean_size": 19.5}, "HISS against r²SCAN": {"on_each_member's_sign": {"agree": 7, "disagree": 0}, "on_each_pair's_order": {"agree": 19, "disagree": 1, "too_close_to_tell": 1}, "mean_difference": 0.186, "mean_absolute_difference_as_percent_of_the_mean_size": 10.3, "mean_absolute_difference_in_changes_between_members_as_percent_of_their_mean_size": 34.0}, "HSE06, relaxed against r²SCAN": {"on_each_member's_sign": {"agree": 7, "disagree": 0}, "on_each_pair's_order": {"agree": 20, "disagree": 0, "too_close_to_tell": 1}, "mean_difference": 0.107, "mean_absolute_difference_as_percent_of_the_mean_size": 5.1, "mean_absolute_difference_in_changes_between_members_as_percent_of_their_mean_size": 13.5}}}, {"quantity": "the level (0/−2) from the conduction edge, in eV", "methods_and_checks": ["Plane-wave PAW DFT in our DFT code, in periodic amorphous cells of about 72 metal atoms that a learned potential quenched and r²SCAN relaxed. r²SCAN found the structures, and the hybrids are single points there. DD-PBE0 has 1/ε∞ of exact exchange, and HISS is a double range-separated hybrid. Each site is an O that was chosen beside its cell's widest void. \"HSE06, relaxed\" is no single point, but has each structure converged again in HSE06. At each charge DFT relaxed starting structures about the site. Where a first round of those gave a form of the wanted sort, with an even number of electrons, a learned potential proposed more. The lowest form of that sort was taken, which needn't be the lowest in the cell. Where hops were searched, it then settled, step by step, into any lower minimum that it reaches with its charge kept, either over less than 0.2 eV or, if that minimum is no hop away, by a way no higher than its lowest hop. The film wasn't annealed about it. The two added O stay bonded: as a molecule at 0, a superoxide at −1 and a peroxide at −2. Unlike other even forms, the molecule was relaxed with spin, as a triplet, and has to keep at least 1.4 of its spin of 2 on its own atoms. Two separate added O may lie lower, and so may the charge −4, as two oxide ions. The first starts lay within about 3.5 Å of the chosen O, and were followed wherever they relaxed to. No dispersion correction was added, which would lower a molecule's energy in the film. Its turning and rattling are treated as harmonic vibrations, which is crude in a wide void. A formation energy has the Fermi level at the same method's conduction edge, counts O from ½O₂ at rest, and has Kumagai and Oba's correction for a charge's images. A level (q/q′) is the Fermi level at which those charges' lowest forms tie. Unless they say otherwise, levels are counted from the same method's conduction edge in the perfect cell, with its atoms at rest, so a positive one is in the band. The valence edge is that cell's highest filled level, and a level under it means that the holes would rather be in the band. Two charges' forms may lie at different places, and what is calculated from both then includes the energy of that move. A site that has no such form, as one that traps nothing, has no value. At 30 sites of ten such defects in three compositions, r²SCAN's search was repeated with up to twice the starts and other random shakes. Of their 55 forms, 51 kept their energy within 0.05 eV. The other four differed by 0.3 to 0.5 eV (20 to 35% of r²SCAN's mean gap), two each way, so a search can miss a lower form. In cells four times as large, relaxed again in r²SCAN at the lower cutoff and with no new search, 55 formation energies moved by 0.13 eV, and 39 levels by 0.12 (root mean squares; both about 9% of that gap). Those of charged added O, of two holes and of two trapped electrons moved by up to 0.5. At the same structures, 16 r²SCAN levels differed in VASP by 0.04 eV, and 47 formation energies by 0.08 (root mean squares; 3 and 6% of that gap). From each method's conduction edge, 27 two-electron levels of added O, and of N, F or Cl in an O's place, lay on average 0.60 eV higher in r²SCAN than in the RPA with G₀W₀'s edge, and 0.42 higher in HSE06 (20 and 14% of G₀W₀'s gap). DD-PBE0's and HISS's differed from the RPA's by 2 and 4% of it (root mean squares). No energy or level of this defect in an amorphous film was compared with a measurement, so those and their trends with composition are unchecked. We found no sound measured energy of a peroxide of In, Ga or Zn. In crystals, the enthalpies of making Li₂O₂, SrO₂ and BaO₂ from their metals' oxides and O₂ were compared with measured ones, at 298 K and with r²SCAN's harmonic modes. HSE06's were too high by 0.29 eV for each added O (a root mean square; 49% of their size), which misses our bar of 0.2 eV, DD-PBE0's by 49%, HISS's by 41% and r²SCAN's by 27%. HSE06's changes between metals were off by 17% of the measured changes, within our bar of 50%. HSE06's gap of amorphous InGaZnO₄ is 21% under measured ones, and DD-PBE0's and HISS's are 8 to 9% over."], "members": [{"member": "cell 1, site 92", "r²SCAN": -0.42, "HSE06": -0.64, "DD-PBE0": -1.11, "HISS": -1.05, "HSE06, relaxed": -0.68}, {"member": "cell 2, site 144", "r²SCAN": -0.48, "HSE06": -0.7, "DD-PBE0": -1.18, "HISS": -1.13, "HSE06, relaxed": -0.73}, {"member": "cell 3, site 74", "note": "Its charges' forms lie 2.2 Å apart.", "r²SCAN": -0.71, "HSE06": -0.97, "DD-PBE0": -1.44, "HISS": -1.38, "HSE06, relaxed": -0.99}, {"member": "cell 4, site 124", "note": "Its charges' forms lie 2.9 Å apart.", "r²SCAN": -0.64, "HSE06": -0.81, "DD-PBE0": -1.28, "HISS": -1.22, "HSE06, relaxed": -0.84}, {"member": "cell 5, site 155", "note": "Its charges' forms lie 2.3 Å apart.", "r²SCAN": -0.63, "HSE06": -0.9, "DD-PBE0": -1.41, "HISS": -1.4, "HSE06, relaxed": -0.95}, {"member": "cell 6, site 122", "note": "Its charges' forms lie 4.1 Å apart.", "r²SCAN": -0.28, "HSE06": -0.36, "DD-PBE0": -0.8, "HISS": -0.65, "HSE06, relaxed": -0.39}, {"member": "cell 7, site 104", "note": "Its charges' forms lie 8.9 Å apart.", "r²SCAN": -0.46, "HSE06": -0.72, "DD-PBE0": -1.2, "HISS": -1.15, "HSE06, relaxed": -0.74}, {"member": "cell 8, site 129", "note": "Its charges' forms lie 4.7 Å apart.", "r²SCAN": -0.83, "HSE06": -1.06, "DD-PBE0": -1.54, "HISS": -1.56, "HSE06, relaxed": -1.08}], "agreement": {"margin": 0.05, "all methods": {"on_each_member's_sign": {"agree": 8, "disagree": 0}, "on_each_pair's_order": {"agree": 23, "disagree": 0, "too_close_to_tell": 5}}, "HSE06 against r²SCAN": {"on_each_member's_sign": {"agree": 8, "disagree": 0}, "on_each_pair's_order": {"agree": 25, "disagree": 0, "too_close_to_tell": 3}, "mean_difference": -0.214, "mean_absolute_difference_as_percent_of_the_mean_size": 38.4, "mean_absolute_difference_in_changes_between_members_as_percent_of_their_mean_size": 31.9}, "DD-PBE0 against r²SCAN": {"on_each_member's_sign": {"agree": 8, "disagree": 0}, "on_each_pair's_order": {"agree": 24, "disagree": 0, "too_close_to_tell": 4}, "mean_difference": -0.689, "mean_absolute_difference_as_percent_of_the_mean_size": 123.8, "mean_absolute_difference_in_changes_between_members_as_percent_of_their_mean_size": 40.9}, "HISS against r²SCAN": {"on_each_member's_sign": {"agree": 8, "disagree": 0}, "on_each_pair's_order": {"agree": 24, "disagree": 0, "too_close_to_tell": 4}, "mean_difference": -0.636, "mean_absolute_difference_as_percent_of_the_mean_size": 114.4, "mean_absolute_difference_in_changes_between_members_as_percent_of_their_mean_size": 62.6}, "HSE06, relaxed against r²SCAN": {"on_each_member's_sign": {"agree": 8, "disagree": 0}, "on_each_pair's_order": {"agree": 23, "disagree": 0, "too_close_to_tell": 5}, "mean_difference": -0.244, "mean_absolute_difference_as_percent_of_the_mean_size": 43.8, "mean_absolute_difference_in_changes_between_members_as_percent_of_their_mean_size": 32.9}}}, {"quantity": "the level (0/−1) from the conduction edge, in eV", "methods_and_checks": ["Plane-wave PAW DFT in our DFT code, in periodic amorphous cells of about 72 metal atoms that a learned potential quenched and r²SCAN relaxed. r²SCAN found the structures, and the hybrids are single points there. DD-PBE0 has 1/ε∞ of exact exchange, and HISS is a double range-separated hybrid. Each site is an O that was chosen beside its cell's widest void. \"HSE06, relaxed\" is no single point, but has each structure converged again in HSE06. At each charge DFT relaxed starting structures about the site. Where a first round of those gave a form of the wanted sort, with an even number of electrons, a learned potential proposed more. The lowest form of that sort was taken, which needn't be the lowest in the cell. Where hops were searched, it then settled, step by step, into any lower minimum that it reaches with its charge kept, either over less than 0.2 eV or, if that minimum is no hop away, by a way no higher than its lowest hop. The film wasn't annealed about it. The two added O stay bonded: as a molecule at 0, a superoxide at −1 and a peroxide at −2. Unlike other even forms, the molecule was relaxed with spin, as a triplet, and has to keep at least 1.4 of its spin of 2 on its own atoms. Two separate added O may lie lower, and so may the charge −4, as two oxide ions. The first starts lay within about 3.5 Å of the chosen O, and were followed wherever they relaxed to. No dispersion correction was added, which would lower a molecule's energy in the film. Its turning and rattling are treated as harmonic vibrations, which is crude in a wide void. A formation energy has the Fermi level at the same method's conduction edge, counts O from ½O₂ at rest, and has Kumagai and Oba's correction for a charge's images. A level (q/q′) is the Fermi level at which those charges' lowest forms tie. Unless they say otherwise, levels are counted from the same method's conduction edge in the perfect cell, with its atoms at rest, so a positive one is in the band. The valence edge is that cell's highest filled level, and a level under it means that the holes would rather be in the band. Two charges' forms may lie at different places, and what is calculated from both then includes the energy of that move. A site that has no such form, as one that traps nothing, has no value. At 30 sites of ten such defects in three compositions, r²SCAN's search was repeated with up to twice the starts and other random shakes. Of their 55 forms, 51 kept their energy within 0.05 eV. The other four differed by 0.3 to 0.5 eV (20 to 35% of r²SCAN's mean gap), two each way, so a search can miss a lower form. In cells four times as large, relaxed again in r²SCAN at the lower cutoff and with no new search, 55 formation energies moved by 0.13 eV, and 39 levels by 0.12 (root mean squares; both about 9% of that gap). Those of charged added O, of two holes and of two trapped electrons moved by up to 0.5. At the same structures, 16 r²SCAN levels differed in VASP by 0.04 eV, and 47 formation energies by 0.08 (root mean squares; 3 and 6% of that gap). From each method's conduction edge, 27 two-electron levels of added O, and of N, F or Cl in an O's place, lay on average 0.60 eV higher in r²SCAN than in the RPA with G₀W₀'s edge, and 0.42 higher in HSE06 (20 and 14% of G₀W₀'s gap). DD-PBE0's and HISS's differed from the RPA's by 2 and 4% of it (root mean squares). No energy or level of this defect in an amorphous film was compared with a measurement, so those and their trends with composition are unchecked. We found no sound measured energy of a peroxide of In, Ga or Zn. In crystals, the enthalpies of making Li₂O₂, SrO₂ and BaO₂ from their metals' oxides and O₂ were compared with measured ones, at 298 K and with r²SCAN's harmonic modes. HSE06's were too high by 0.29 eV for each added O (a root mean square; 49% of their size), which misses our bar of 0.2 eV, DD-PBE0's by 49%, HISS's by 41% and r²SCAN's by 27%. HSE06's changes between metals were off by 17% of the measured changes, within our bar of 50%. HSE06's gap of amorphous InGaZnO₄ is 21% under measured ones, and DD-PBE0's and HISS's are 8 to 9% over."], "members": [{"member": "cell 1, site 92", "r²SCAN": -0.71, "HSE06": -1.0, "DD-PBE0": -1.47, "HISS": -1.42, "HSE06, relaxed": -1.03}, {"member": "cell 2, site 144", "r²SCAN": -0.69, "HSE06": -0.93, "DD-PBE0": -1.42, "HISS": -1.41, "HSE06, relaxed": -0.96}, {"member": "cell 3, site 74", "r²SCAN": -0.49, "HSE06": -0.67, "DD-PBE0": -1.13, "HISS": -1.05, "HSE06, relaxed": -0.7}, {"member": "cell 4, site 124", "r²SCAN": -0.74, "HSE06": -0.96, "DD-PBE0": -1.45, "HISS": -1.46, "HSE06, relaxed": -0.99}, {"member": "cell 5, site 155", "r²SCAN": -0.73, "HSE06": -1.01, "DD-PBE0": -1.49, "HISS": -1.45, "HSE06, relaxed": -1.03}, {"member": "cell 6, site 122", "r²SCAN": 0.13, "HSE06": -0.1, "DD-PBE0": -0.6, "HISS": -0.6, "HSE06, relaxed": -0.13}, {"member": "cell 7, site 104", "note": "Its charges' forms lie 10.2 Å apart.", "r²SCAN": -0.44, "HSE06": -0.71, "DD-PBE0": -1.18, "HISS": -1.14, "HSE06, relaxed": -0.74}, {"member": "cell 8, site 129", "note": "Its charges' forms lie 4.6 Å apart.", "r²SCAN": -1.01, "HSE06": -1.28, "DD-PBE0": -1.8, "HISS": -1.93, "HSE06, relaxed": -1.29}], "agreement": {"margin": 0.05, "all methods": {"on_each_member's_sign": {"agree": 7, "disagree": 1}, "on_each_pair's_order": {"agree": 21, "disagree": 0, "too_close_to_tell": 7}}, "HSE06 against r²SCAN": {"on_each_member's_sign": {"agree": 7, "disagree": 1}, "on_each_pair's_order": {"agree": 21, "disagree": 0, "too_close_to_tell": 7}, "mean_difference": -0.248, "mean_absolute_difference_as_percent_of_the_mean_size": 40.1, "mean_absolute_difference_in_changes_between_members_as_percent_of_their_mean_size": 11.9}, "DD-PBE0 against r²SCAN": {"on_each_member's_sign": {"agree": 7, "disagree": 1}, "on_each_pair's_order": {"agree": 21, "disagree": 0, "too_close_to_tell": 7}, "mean_difference": -0.732, "mean_absolute_difference_as_percent_of_the_mean_size": 118.6, "mean_absolute_difference_in_changes_between_members_as_percent_of_their_mean_size": 13.7}, "HISS against r²SCAN": {"on_each_member's_sign": {"agree": 7, "disagree": 1}, "on_each_pair's_order": {"agree": 21, "disagree": 0, "too_close_to_tell": 7}, "mean_difference": -0.722, "mean_absolute_difference_as_percent_of_the_mean_size": 117.0, "mean_absolute_difference_in_changes_between_members_as_percent_of_their_mean_size": 26.4}, "HSE06, relaxed against r²SCAN": {"on_each_member's_sign": {"agree": 7, "disagree": 1}, "on_each_pair's_order": {"agree": 21, "disagree": 0, "too_close_to_tell": 7}, "mean_difference": -0.274, "mean_absolute_difference_as_percent_of_the_mean_size": 44.3, "mean_absolute_difference_in_changes_between_members_as_percent_of_their_mean_size": 11.3}}}, {"quantity": "the level (−1/−2) from the conduction edge, in eV", "methods_and_checks": ["Plane-wave PAW DFT in our DFT code, in periodic amorphous cells of about 72 metal atoms that a learned potential quenched and r²SCAN relaxed. r²SCAN found the structures, and the hybrids are single points there. DD-PBE0 has 1/ε∞ of exact exchange, and HISS is a double range-separated hybrid. Each site is an O that was chosen beside its cell's widest void. \"HSE06, relaxed\" is no single point, but has each structure converged again in HSE06. At each charge DFT relaxed starting structures about the site. Where a first round of those gave a form of the wanted sort, with an even number of electrons, a learned potential proposed more. The lowest form of that sort was taken, which needn't be the lowest in the cell. Where hops were searched, it then settled, step by step, into any lower minimum that it reaches with its charge kept, either over less than 0.2 eV or, if that minimum is no hop away, by a way no higher than its lowest hop. The film wasn't annealed about it. The two added O stay bonded: as a molecule at 0, a superoxide at −1 and a peroxide at −2. Unlike other even forms, the molecule was relaxed with spin, as a triplet, and has to keep at least 1.4 of its spin of 2 on its own atoms. Two separate added O may lie lower, and so may the charge −4, as two oxide ions. The first starts lay within about 3.5 Å of the chosen O, and were followed wherever they relaxed to. No dispersion correction was added, which would lower a molecule's energy in the film. Its turning and rattling are treated as harmonic vibrations, which is crude in a wide void. A formation energy has the Fermi level at the same method's conduction edge, counts O from ½O₂ at rest, and has Kumagai and Oba's correction for a charge's images. A level (q/q′) is the Fermi level at which those charges' lowest forms tie. Unless they say otherwise, levels are counted from the same method's conduction edge in the perfect cell, with its atoms at rest, so a positive one is in the band. The valence edge is that cell's highest filled level, and a level under it means that the holes would rather be in the band. Two charges' forms may lie at different places, and what is calculated from both then includes the energy of that move. A site that has no such form, as one that traps nothing, has no value. At 30 sites of ten such defects in three compositions, r²SCAN's search was repeated with up to twice the starts and other random shakes. Of their 55 forms, 51 kept their energy within 0.05 eV. The other four differed by 0.3 to 0.5 eV (20 to 35% of r²SCAN's mean gap), two each way, so a search can miss a lower form. In cells four times as large, relaxed again in r²SCAN at the lower cutoff and with no new search, 55 formation energies moved by 0.13 eV, and 39 levels by 0.12 (root mean squares; both about 9% of that gap). Those of charged added O, of two holes and of two trapped electrons moved by up to 0.5. At the same structures, 16 r²SCAN levels differed in VASP by 0.04 eV, and 47 formation energies by 0.08 (root mean squares; 3 and 6% of that gap). From each method's conduction edge, 27 two-electron levels of added O, and of N, F or Cl in an O's place, lay on average 0.60 eV higher in r²SCAN than in the RPA with G₀W₀'s edge, and 0.42 higher in HSE06 (20 and 14% of G₀W₀'s gap). DD-PBE0's and HISS's differed from the RPA's by 2 and 4% of it (root mean squares). No energy or level of this defect in an amorphous film was compared with a measurement, so those and their trends with composition are unchecked. We found no sound measured energy of a peroxide of In, Ga or Zn. In crystals, the enthalpies of making Li₂O₂, SrO₂ and BaO₂ from their metals' oxides and O₂ were compared with measured ones, at 298 K and with r²SCAN's harmonic modes. HSE06's were too high by 0.29 eV for each added O (a root mean square; 49% of their size), which misses our bar of 0.2 eV, DD-PBE0's by 49%, HISS's by 41% and r²SCAN's by 27%. HSE06's changes between metals were off by 17% of the measured changes, within our bar of 50%. HSE06's gap of amorphous InGaZnO₄ is 21% under measured ones, and DD-PBE0's and HISS's are 8 to 9% over."], "members": [{"member": "cell 1, site 92", "r²SCAN": -0.12, "HSE06": -0.29, "DD-PBE0": -0.76, "HISS": -0.68, "HSE06, relaxed": -0.32}, {"member": "cell 2, site 144", "r²SCAN": -0.28, "HSE06": -0.47, "DD-PBE0": -0.93, "HISS": -0.86, "HSE06, relaxed": -0.5}, {"member": "cell 3, site 74", "note": "Its charges' forms lie 3.2 Å apart.", "r²SCAN": -0.94, "HSE06": -1.26, "DD-PBE0": -1.76, "HISS": -1.71, "HSE06, relaxed": -1.28}, {"member": "cell 4, site 124", "note": "Its charges' forms lie 3.3 Å apart.", "r²SCAN": -0.54, "HSE06": -0.66, "DD-PBE0": -1.11, "HISS": -0.98, "HSE06, relaxed": -0.68}, {"member": "cell 5, site 155", "note": "Its charges' forms lie 2.5 Å apart.", "r²SCAN": -0.54, "HSE06": -0.8, "DD-PBE0": -1.32, "HISS": -1.35, "HSE06, relaxed": -0.86}, {"member": "cell 6, site 122", "note": "Its charges' forms lie 5.2 Å apart.", "r²SCAN": -0.69, "HSE06": -0.61, "DD-PBE0": -1.0, "HISS": -0.71, "HSE06, relaxed": -0.64}, {"member": "cell 7, site 104", "note": "Its charges' forms lie 6.5 Å apart.", "r²SCAN": -0.49, "HSE06": -0.72, "DD-PBE0": -1.21, "HISS": -1.16, "HSE06, relaxed": -0.74}, {"member": "cell 8, site 129", "r²SCAN": -0.65, "HSE06": -0.84, "DD-PBE0": -1.29, "HISS": -1.19, "HSE06, relaxed": -0.87}], "agreement": {"margin": 0.05, "all methods": {"on_each_member's_sign": {"agree": 8, "disagree": 0}, "on_each_pair's_order": {"agree": 17, "disagree": 5, "too_close_to_tell": 6}}, "HSE06 against r²SCAN": {"on_each_member's_sign": {"agree": 8, "disagree": 0}, "on_each_pair's_order": {"agree": 20, "disagree": 2, "too_close_to_tell": 6}, "mean_difference": -0.175, "mean_absolute_difference_as_percent_of_the_mean_size": 36.7, "mean_absolute_difference_in_changes_between_members_as_percent_of_their_mean_size": 44.5}, "DD-PBE0 against r²SCAN": {"on_each_member's_sign": {"agree": 8, "disagree": 0}, "on_each_pair's_order": {"agree": 20, "disagree": 3, "too_close_to_tell": 5}, "mean_difference": -0.641, "mean_absolute_difference_as_percent_of_the_mean_size": 120.7, "mean_absolute_difference_in_changes_between_members_as_percent_of_their_mean_size": 58.9}, "HISS against r²SCAN": {"on_each_member's_sign": {"agree": 8, "disagree": 0}, "on_each_pair's_order": {"agree": 17, "disagree": 5, "too_close_to_tell": 6}, "mean_difference": -0.549, "mean_absolute_difference_as_percent_of_the_mean_size": 103.3, "mean_absolute_difference_in_changes_between_members_as_percent_of_their_mean_size": 91.8}, "HSE06, relaxed against r²SCAN": {"on_each_member's_sign": {"agree": 8, "disagree": 0}, "on_each_pair's_order": {"agree": 20, "disagree": 2, "too_close_to_tell": 6}, "mean_difference": -0.205, "mean_absolute_difference_as_percent_of_the_mean_size": 40.9, "mean_absolute_difference_in_changes_between_members_as_percent_of_their_mean_size": 45.7}}}, {"quantity": "the correlation energy U, which is the second electron's level less the first's, in eV", "methods_and_checks": ["Plane-wave PAW DFT in our DFT code, in periodic amorphous cells of about 72 metal atoms that a learned potential quenched and r²SCAN relaxed. r²SCAN found the structures, and the hybrids are single points there. DD-PBE0 has 1/ε∞ of exact exchange, and HISS is a double range-separated hybrid. Each site is an O that was chosen beside its cell's widest void. \"HSE06, relaxed\" is no single point, but has each structure converged again in HSE06. At each charge DFT relaxed starting structures about the site. Where a first round of those gave a form of the wanted sort, with an even number of electrons, a learned potential proposed more. The lowest form of that sort was taken, which needn't be the lowest in the cell. Where hops were searched, it then settled, step by step, into any lower minimum that it reaches with its charge kept, either over less than 0.2 eV or, if that minimum is no hop away, by a way no higher than its lowest hop. The film wasn't annealed about it. The two added O stay bonded: as a molecule at 0, a superoxide at −1 and a peroxide at −2. Unlike other even forms, the molecule was relaxed with spin, as a triplet, and has to keep at least 1.4 of its spin of 2 on its own atoms. Two separate added O may lie lower, and so may the charge −4, as two oxide ions. The first starts lay within about 3.5 Å of the chosen O, and were followed wherever they relaxed to. No dispersion correction was added, which would lower a molecule's energy in the film. Its turning and rattling are treated as harmonic vibrations, which is crude in a wide void. A formation energy has the Fermi level at the same method's conduction edge, counts O from ½O₂ at rest, and has Kumagai and Oba's correction for a charge's images. A level (q/q′) is the Fermi level at which those charges' lowest forms tie. Unless they say otherwise, levels are counted from the same method's conduction edge in the perfect cell, with its atoms at rest, so a positive one is in the band. The valence edge is that cell's highest filled level, and a level under it means that the holes would rather be in the band. Two charges' forms may lie at different places, and what is calculated from both then includes the energy of that move. A site that has no such form, as one that traps nothing, has no value. At 30 sites of ten such defects in three compositions, r²SCAN's search was repeated with up to twice the starts and other random shakes. Of their 55 forms, 51 kept their energy within 0.05 eV. The other four differed by 0.3 to 0.5 eV (20 to 35% of r²SCAN's mean gap), two each way, so a search can miss a lower form. In cells four times as large, relaxed again in r²SCAN at the lower cutoff and with no new search, 55 formation energies moved by 0.13 eV, and 39 levels by 0.12 (root mean squares; both about 9% of that gap). Those of charged added O, of two holes and of two trapped electrons moved by up to 0.5. At the same structures, 16 r²SCAN levels differed in VASP by 0.04 eV, and 47 formation energies by 0.08 (root mean squares; 3 and 6% of that gap). From each method's conduction edge, 27 two-electron levels of added O, and of N, F or Cl in an O's place, lay on average 0.60 eV higher in r²SCAN than in the RPA with G₀W₀'s edge, and 0.42 higher in HSE06 (20 and 14% of G₀W₀'s gap). DD-PBE0's and HISS's differed from the RPA's by 2 and 4% of it (root mean squares). No energy or level of this defect in an amorphous film was compared with a measurement, so those and their trends with composition are unchecked. We found no sound measured energy of a peroxide of In, Ga or Zn. In crystals, the enthalpies of making Li₂O₂, SrO₂ and BaO₂ from their metals' oxides and O₂ were compared with measured ones, at 298 K and with r²SCAN's harmonic modes. HSE06's were too high by 0.29 eV for each added O (a root mean square; 49% of their size), which misses our bar of 0.2 eV, DD-PBE0's by 49%, HISS's by 41% and r²SCAN's by 27%. HSE06's changes between metals were off by 17% of the measured changes, within our bar of 50%. HSE06's gap of amorphous InGaZnO₄ is 21% under measured ones, and DD-PBE0's and HISS's are 8 to 9% over."], "members": [{"member": "cell 1, site 92", "r²SCAN": 0.59, "HSE06": 0.72, "DD-PBE0": 0.71, "HISS": 0.74, "HSE06, relaxed": 0.71}, {"member": "cell 2, site 144", "r²SCAN": 0.41, "HSE06": 0.46, "DD-PBE0": 0.49, "HISS": 0.56, "HSE06, relaxed": 0.46}, {"member": "cell 3, site 74", "note": "Its charges' forms lie up to 3.2 Å apart.", "r²SCAN": -0.45, "HSE06": -0.59, "DD-PBE0": -0.63, "HISS": -0.66, "HSE06, relaxed": -0.58}, {"member": "cell 4, site 124", "note": "Its charges' forms lie up to 3.3 Å apart.", "r²SCAN": 0.19, "HSE06": 0.3, "DD-PBE0": 0.34, "HISS": 0.48, "HSE06, relaxed": 0.3}, {"member": "cell 5, site 155", "note": "Its charges' forms lie up to 2.5 Å apart.", "r²SCAN": 0.19, "HSE06": 0.22, "DD-PBE0": 0.17, "HISS": 0.1, "HSE06, relaxed": 0.17}, {"member": "cell 6, site 122", "note": "Its charges' forms lie up to 5.2 Å apart.", "r²SCAN": -0.82, "HSE06": -0.51, "DD-PBE0": -0.39, "HISS": -0.12, "HSE06, relaxed": -0.51}, {"member": "cell 7, site 104", "note": "Its charges' forms lie up to 10.2 Å apart.", "r²SCAN": -0.05, "HSE06": -0.01, "DD-PBE0": -0.03, "HISS": -0.02, "HSE06, relaxed": 0.0}, {"member": "cell 8, site 129", "note": "Its charges' forms lie up to 4.7 Å apart.", "r²SCAN": 0.36, "HSE06": 0.44, "DD-PBE0": 0.51, "HISS": 0.74, "HSE06, relaxed": 0.43}], "agreement": {"margin": 0.05, "all methods": {"on_each_member's_sign": {"agree": 7, "disagree": 0, "too_close_to_tell": 1}, "on_each_pair's_order": {"agree": 24, "disagree": 1, "too_close_to_tell": 3}}, "HSE06 against r²SCAN": {"on_each_member's_sign": {"agree": 7, "disagree": 0, "too_close_to_tell": 1}, "on_each_pair's_order": {"agree": 25, "disagree": 1, "too_close_to_tell": 2}, "mean_difference": 0.0762, "mean_absolute_difference_as_percent_of_the_mean_size": 29.1, "mean_absolute_difference_in_changes_between_members_as_percent_of_their_mean_size": 25.3}, "DD-PBE0 against r²SCAN": {"on_each_member's_sign": {"agree": 7, "disagree": 0, "too_close_to_tell": 1}, "on_each_pair's_order": {"agree": 25, "disagree": 1, "too_close_to_tell": 2}, "mean_difference": 0.0938, "mean_absolute_difference_as_percent_of_the_mean_size": 37.6, "mean_absolute_difference_in_changes_between_members_as_percent_of_their_mean_size": 36.0}, "HISS against r²SCAN": {"on_each_member's_sign": {"agree": 7, "disagree": 0, "too_close_to_tell": 1}, "on_each_pair's_order": {"agree": 24, "disagree": 1, "too_close_to_tell": 3}, "mean_difference": 0.175, "mean_absolute_difference_as_percent_of_the_mean_size": 65.4, "mean_absolute_difference_in_changes_between_members_as_percent_of_their_mean_size": 61.7}, "HSE06, relaxed against r²SCAN": {"on_each_member's_sign": {"agree": 7, "disagree": 0, "too_close_to_tell": 1}, "on_each_pair's_order": {"agree": 25, "disagree": 1, "too_close_to_tell": 2}, "mean_difference": 0.07, "mean_absolute_difference_as_percent_of_the_mean_size": 28.1, "mean_absolute_difference_in_changes_between_members_as_percent_of_their_mean_size": 25.8}}}, {"quantity": "the formation energy at charge 0, in eV", "methods_and_checks": ["Plane-wave PAW DFT in our DFT code, in periodic amorphous cells of about 72 metal atoms that a learned potential quenched and r²SCAN relaxed. r²SCAN found the structures, and the hybrids are single points there. DD-PBE0 has 1/ε∞ of exact exchange, and HISS is a double range-separated hybrid. Each site is an O that was chosen beside its cell's widest void. \"HSE06, relaxed\" is no single point, but has each structure converged again in HSE06. At each charge DFT relaxed starting structures about the site. Where a first round of those gave a form of the wanted sort, with an even number of electrons, a learned potential proposed more. The lowest form of that sort was taken, which needn't be the lowest in the cell. Where hops were searched, it then settled, step by step, into any lower minimum that it reaches with its charge kept, either over less than 0.2 eV or, if that minimum is no hop away, by a way no higher than its lowest hop. The film wasn't annealed about it. The two added O stay bonded: as a molecule at 0, a superoxide at −1 and a peroxide at −2. Unlike other even forms, the molecule was relaxed with spin, as a triplet, and has to keep at least 1.4 of its spin of 2 on its own atoms. Two separate added O may lie lower, and so may the charge −4, as two oxide ions. The first starts lay within about 3.5 Å of the chosen O, and were followed wherever they relaxed to. No dispersion correction was added, which would lower a molecule's energy in the film. Its turning and rattling are treated as harmonic vibrations, which is crude in a wide void. A formation energy has the Fermi level at the same method's conduction edge, counts O from ½O₂ at rest, and has Kumagai and Oba's correction for a charge's images. A level (q/q′) is the Fermi level at which those charges' lowest forms tie. Unless they say otherwise, levels are counted from the same method's conduction edge in the perfect cell, with its atoms at rest, so a positive one is in the band. The valence edge is that cell's highest filled level, and a level under it means that the holes would rather be in the band. Two charges' forms may lie at different places, and what is calculated from both then includes the energy of that move. A site that has no such form, as one that traps nothing, has no value. At 30 sites of ten such defects in three compositions, r²SCAN's search was repeated with up to twice the starts and other random shakes. Of their 55 forms, 51 kept their energy within 0.05 eV. The other four differed by 0.3 to 0.5 eV (20 to 35% of r²SCAN's mean gap), two each way, so a search can miss a lower form. In cells four times as large, relaxed again in r²SCAN at the lower cutoff and with no new search, 55 formation energies moved by 0.13 eV, and 39 levels by 0.12 (root mean squares; both about 9% of that gap). Those of charged added O, of two holes and of two trapped electrons moved by up to 0.5. At the same structures, 16 r²SCAN levels differed in VASP by 0.04 eV, and 47 formation energies by 0.08 (root mean squares; 3 and 6% of that gap). From each method's conduction edge, 27 two-electron levels of added O, and of N, F or Cl in an O's place, lay on average 0.60 eV higher in r²SCAN than in the RPA with G₀W₀'s edge, and 0.42 higher in HSE06 (20 and 14% of G₀W₀'s gap). DD-PBE0's and HISS's differed from the RPA's by 2 and 4% of it (root mean squares). No energy or level of this defect in an amorphous film was compared with a measurement, so those and their trends with composition are unchecked. We found no sound measured energy of a peroxide of In, Ga or Zn. In crystals, the enthalpies of making Li₂O₂, SrO₂ and BaO₂ from their metals' oxides and O₂ were compared with measured ones, at 298 K and with r²SCAN's harmonic modes. HSE06's were too high by 0.29 eV for each added O (a root mean square; 49% of their size), which misses our bar of 0.2 eV, DD-PBE0's by 49%, HISS's by 41% and r²SCAN's by 27%. HSE06's changes between metals were off by 17% of the measured changes, within our bar of 50%. HSE06's gap of amorphous InGaZnO₄ is 21% under measured ones, and DD-PBE0's and HISS's are 8 to 9% over."], "members": [{"member": "cell 1, site 92", "r²SCAN": 0.41, "HSE06": 0.89, "DD-PBE0": 0.86, "HISS": 0.82, "HSE06, relaxed": 0.86}, {"member": "cell 2, site 144", "r²SCAN": 0.9, "HSE06": 1.28, "DD-PBE0": 1.24, "HISS": 1.14, "HSE06, relaxed": 1.27}, {"member": "cell 3, site 74", "r²SCAN": 1.08, "HSE06": 1.63, "DD-PBE0": 1.63, "HISS": 1.65, "HSE06, relaxed": 1.61}, {"member": "cell 4, site 124", "r²SCAN": 0.55, "HSE06": 0.92, "DD-PBE0": 0.88, "HISS": 0.78, "HSE06, relaxed": 0.9}, {"member": "cell 5, site 155", "r²SCAN": 1.0, "HSE06": 1.47, "DD-PBE0": 1.45, "HISS": 1.38, "HSE06, relaxed": 1.46}, {"member": "cell 6, site 122", "r²SCAN": 0.24, "HSE06": 0.56, "DD-PBE0": 0.53, "HISS": 0.45, "HSE06, relaxed": 0.56}, {"member": "cell 7, site 104", "r²SCAN": 0.9, "HSE06": 1.38, "DD-PBE0": 1.35, "HISS": 1.32, "HSE06, relaxed": 1.36}, {"member": "cell 8, site 129", "r²SCAN": 1.19, "HSE06": 1.71, "DD-PBE0": 1.71, "HISS": 1.82, "HSE06, relaxed": 1.69}], "agreement": {"margin": 0.05, "all methods": {"on_each_member's_sign": {"agree": 8, "disagree": 0}, "on_each_pair's_order": {"agree": 26, "disagree": 0, "too_close_to_tell": 2}}, "HSE06 against r²SCAN": {"on_each_member's_sign": {"agree": 8, "disagree": 0}, "on_each_pair's_order": {"agree": 26, "disagree": 0, "too_close_to_tell": 2}, "mean_difference": 0.446, "mean_absolute_difference_as_percent_of_the_mean_size": 56.9, "mean_absolute_difference_in_changes_between_members_as_percent_of_their_mean_size": 23.5}, "DD-PBE0 against r²SCAN": {"on_each_member's_sign": {"agree": 8, "disagree": 0}, "on_each_pair's_order": {"agree": 26, "disagree": 0, "too_close_to_tell": 2}, "mean_difference": 0.422, "mean_absolute_difference_as_percent_of_the_mean_size": 53.9, "mean_absolute_difference_in_changes_between_members_as_percent_of_their_mean_size": 27.3}, "HISS against r²SCAN": {"on_each_member's_sign": {"agree": 8, "disagree": 0}, "on_each_pair's_order": {"agree": 26, "disagree": 0, "too_close_to_tell": 2}, "mean_difference": 0.386, "mean_absolute_difference_as_percent_of_the_mean_size": 49.3, "mean_absolute_difference_in_changes_between_members_as_percent_of_their_mean_size": 45.9}, "HSE06, relaxed against r²SCAN": {"on_each_member's_sign": {"agree": 8, "disagree": 0}, "on_each_pair's_order": {"agree": 26, "disagree": 0, "too_close_to_tell": 2}, "mean_difference": 0.43, "mean_absolute_difference_as_percent_of_the_mean_size": 54.9, "mean_absolute_difference_in_changes_between_members_as_percent_of_their_mean_size": 22.0}}}, {"quantity": "the formation energy at charge −1, in eV", "methods_and_checks": ["Plane-wave PAW DFT in our DFT code, in periodic amorphous cells of about 72 metal atoms that a learned potential quenched and r²SCAN relaxed. r²SCAN found the structures, and the hybrids are single points there. DD-PBE0 has 1/ε∞ of exact exchange, and HISS is a double range-separated hybrid. Each site is an O that was chosen beside its cell's widest void. \"HSE06, relaxed\" is no single point, but has each structure converged again in HSE06. At each charge DFT relaxed starting structures about the site. Where a first round of those gave a form of the wanted sort, with an even number of electrons, a learned potential proposed more. The lowest form of that sort was taken, which needn't be the lowest in the cell. Where hops were searched, it then settled, step by step, into any lower minimum that it reaches with its charge kept, either over less than 0.2 eV or, if that minimum is no hop away, by a way no higher than its lowest hop. The film wasn't annealed about it. The two added O stay bonded: as a molecule at 0, a superoxide at −1 and a peroxide at −2. Unlike other even forms, the molecule was relaxed with spin, as a triplet, and has to keep at least 1.4 of its spin of 2 on its own atoms. Two separate added O may lie lower, and so may the charge −4, as two oxide ions. The first starts lay within about 3.5 Å of the chosen O, and were followed wherever they relaxed to. No dispersion correction was added, which would lower a molecule's energy in the film. Its turning and rattling are treated as harmonic vibrations, which is crude in a wide void. A formation energy has the Fermi level at the same method's conduction edge, counts O from ½O₂ at rest, and has Kumagai and Oba's correction for a charge's images. A level (q/q′) is the Fermi level at which those charges' lowest forms tie. Unless they say otherwise, levels are counted from the same method's conduction edge in the perfect cell, with its atoms at rest, so a positive one is in the band. The valence edge is that cell's highest filled level, and a level under it means that the holes would rather be in the band. Two charges' forms may lie at different places, and what is calculated from both then includes the energy of that move. A site that has no such form, as one that traps nothing, has no value. At 30 sites of ten such defects in three compositions, r²SCAN's search was repeated with up to twice the starts and other random shakes. Of their 55 forms, 51 kept their energy within 0.05 eV. The other four differed by 0.3 to 0.5 eV (20 to 35% of r²SCAN's mean gap), two each way, so a search can miss a lower form. In cells four times as large, relaxed again in r²SCAN at the lower cutoff and with no new search, 55 formation energies moved by 0.13 eV, and 39 levels by 0.12 (root mean squares; both about 9% of that gap). Those of charged added O, of two holes and of two trapped electrons moved by up to 0.5. At the same structures, 16 r²SCAN levels differed in VASP by 0.04 eV, and 47 formation energies by 0.08 (root mean squares; 3 and 6% of that gap). From each method's conduction edge, 27 two-electron levels of added O, and of N, F or Cl in an O's place, lay on average 0.60 eV higher in r²SCAN than in the RPA with G₀W₀'s edge, and 0.42 higher in HSE06 (20 and 14% of G₀W₀'s gap). DD-PBE0's and HISS's differed from the RPA's by 2 and 4% of it (root mean squares). No energy or level of this defect in an amorphous film was compared with a measurement, so those and their trends with composition are unchecked. We found no sound measured energy of a peroxide of In, Ga or Zn. In crystals, the enthalpies of making Li₂O₂, SrO₂ and BaO₂ from their metals' oxides and O₂ were compared with measured ones, at 298 K and with r²SCAN's harmonic modes. HSE06's were too high by 0.29 eV for each added O (a root mean square; 49% of their size), which misses our bar of 0.2 eV, DD-PBE0's by 49%, HISS's by 41% and r²SCAN's by 27%. HSE06's changes between metals were off by 17% of the measured changes, within our bar of 50%. HSE06's gap of amorphous InGaZnO₄ is 21% under measured ones, and DD-PBE0's and HISS's are 8 to 9% over."], "members": [{"member": "cell 1, site 92", "r²SCAN": -0.3, "HSE06": -0.12, "DD-PBE0": -0.6, "HISS": -0.6, "HSE06, relaxed": -0.17}, {"member": "cell 2, site 144", "r²SCAN": 0.21, "HSE06": 0.35, "DD-PBE0": -0.18, "HISS": -0.27, "HSE06, relaxed": 0.31}, {"member": "cell 3, site 74", "r²SCAN": 0.59, "HSE06": 0.95, "DD-PBE0": 0.5, "HISS": 0.61, "HSE06, relaxed": 0.91}, {"member": "cell 4, site 124", "r²SCAN": -0.19, "HSE06": -0.04, "DD-PBE0": -0.57, "HISS": -0.68, "HSE06, relaxed": -0.08}, {"member": "cell 5, site 155", "r²SCAN": 0.28, "HSE06": 0.46, "DD-PBE0": -0.05, "HISS": -0.07, "HSE06, relaxed": 0.43}, {"member": "cell 6, site 122", "r²SCAN": 0.37, "HSE06": 0.46, "DD-PBE0": -0.07, "HISS": -0.14, "HSE06, relaxed": 0.42}, {"member": "cell 7, site 104", "r²SCAN": 0.46, "HSE06": 0.66, "DD-PBE0": 0.17, "HISS": 0.17, "HSE06, relaxed": 0.62}, {"member": "cell 8, site 129", "r²SCAN": 0.18, "HSE06": 0.42, "DD-PBE0": -0.09, "HISS": -0.11, "HSE06, relaxed": 0.4}], "agreement": {"margin": 0.05, "all methods": {"on_each_member's_sign": {"agree": 3, "disagree": 4, "too_close_to_tell": 1}, "on_each_pair's_order": {"agree": 23, "disagree": 2, "too_close_to_tell": 3}}, "HSE06 against r²SCAN": {"on_each_member's_sign": {"agree": 7, "disagree": 0, "too_close_to_tell": 1}, "on_each_pair's_order": {"agree": 24, "disagree": 0, "too_close_to_tell": 4}, "mean_difference": 0.193, "mean_absolute_difference_as_percent_of_the_mean_size": 59.7, "mean_absolute_difference_in_changes_between_members_as_percent_of_their_mean_size": 25.1}, "DD-PBE0 against r²SCAN": {"on_each_member's_sign": {"agree": 4, "disagree": 3, "too_close_to_tell": 1}, "on_each_pair's_order": {"agree": 23, "disagree": 0, "too_close_to_tell": 5}, "mean_difference": -0.311, "mean_absolute_difference_as_percent_of_the_mean_size": 96.5, "mean_absolute_difference_in_changes_between_members_as_percent_of_their_mean_size": 33.1}, "HISS against r²SCAN": {"on_each_member's_sign": {"agree": 4, "disagree": 4}, "on_each_pair's_order": {"agree": 23, "disagree": 2, "too_close_to_tell": 3}, "mean_difference": -0.336, "mean_absolute_difference_as_percent_of_the_mean_size": 105.8, "mean_absolute_difference_in_changes_between_members_as_percent_of_their_mean_size": 52.7}, "HSE06, relaxed against r²SCAN": {"on_each_member's_sign": {"agree": 8, "disagree": 0}, "on_each_pair's_order": {"agree": 24, "disagree": 0, "too_close_to_tell": 4}, "mean_difference": 0.155, "mean_absolute_difference_as_percent_of_the_mean_size": 48.1, "mean_absolute_difference_in_changes_between_members_as_percent_of_their_mean_size": 26.3}}}, {"quantity": "the formation energy at charge −2, in eV", "methods_and_checks": ["Plane-wave PAW DFT in our DFT code, in periodic amorphous cells of about 72 metal atoms that a learned potential quenched and r²SCAN relaxed. r²SCAN found the structures, and the hybrids are single points there. DD-PBE0 has 1/ε∞ of exact exchange, and HISS is a double range-separated hybrid. Each site is an O that was chosen beside its cell's widest void. \"HSE06, relaxed\" is no single point, but has each structure converged again in HSE06. At each charge DFT relaxed starting structures about the site. Where a first round of those gave a form of the wanted sort, with an even number of electrons, a learned potential proposed more. The lowest form of that sort was taken, which needn't be the lowest in the cell. Where hops were searched, it then settled, step by step, into any lower minimum that it reaches with its charge kept, either over less than 0.2 eV or, if that minimum is no hop away, by a way no higher than its lowest hop. The film wasn't annealed about it. The two added O stay bonded: as a molecule at 0, a superoxide at −1 and a peroxide at −2. Unlike other even forms, the molecule was relaxed with spin, as a triplet, and has to keep at least 1.4 of its spin of 2 on its own atoms. Two separate added O may lie lower, and so may the charge −4, as two oxide ions. The first starts lay within about 3.5 Å of the chosen O, and were followed wherever they relaxed to. No dispersion correction was added, which would lower a molecule's energy in the film. Its turning and rattling are treated as harmonic vibrations, which is crude in a wide void. A formation energy has the Fermi level at the same method's conduction edge, counts O from ½O₂ at rest, and has Kumagai and Oba's correction for a charge's images. A level (q/q′) is the Fermi level at which those charges' lowest forms tie. Unless they say otherwise, levels are counted from the same method's conduction edge in the perfect cell, with its atoms at rest, so a positive one is in the band. The valence edge is that cell's highest filled level, and a level under it means that the holes would rather be in the band. Two charges' forms may lie at different places, and what is calculated from both then includes the energy of that move. A site that has no such form, as one that traps nothing, has no value. At 30 sites of ten such defects in three compositions, r²SCAN's search was repeated with up to twice the starts and other random shakes. Of their 55 forms, 51 kept their energy within 0.05 eV. The other four differed by 0.3 to 0.5 eV (20 to 35% of r²SCAN's mean gap), two each way, so a search can miss a lower form. In cells four times as large, relaxed again in r²SCAN at the lower cutoff and with no new search, 55 formation energies moved by 0.13 eV, and 39 levels by 0.12 (root mean squares; both about 9% of that gap). Those of charged added O, of two holes and of two trapped electrons moved by up to 0.5. At the same structures, 16 r²SCAN levels differed in VASP by 0.04 eV, and 47 formation energies by 0.08 (root mean squares; 3 and 6% of that gap). From each method's conduction edge, 27 two-electron levels of added O, and of N, F or Cl in an O's place, lay on average 0.60 eV higher in r²SCAN than in the RPA with G₀W₀'s edge, and 0.42 higher in HSE06 (20 and 14% of G₀W₀'s gap). DD-PBE0's and HISS's differed from the RPA's by 2 and 4% of it (root mean squares). No energy or level of this defect in an amorphous film was compared with a measurement, so those and their trends with composition are unchecked. We found no sound measured energy of a peroxide of In, Ga or Zn. In crystals, the enthalpies of making Li₂O₂, SrO₂ and BaO₂ from their metals' oxides and O₂ were compared with measured ones, at 298 K and with r²SCAN's harmonic modes. HSE06's were too high by 0.29 eV for each added O (a root mean square; 49% of their size), which misses our bar of 0.2 eV, DD-PBE0's by 49%, HISS's by 41% and r²SCAN's by 27%. HSE06's changes between metals were off by 17% of the measured changes, within our bar of 50%. HSE06's gap of amorphous InGaZnO₄ is 21% under measured ones, and DD-PBE0's and HISS's are 8 to 9% over."], "members": [{"member": "cell 1, site 92", "r²SCAN": -0.42, "HSE06": -0.4, "DD-PBE0": -1.36, "HISS": -1.27, "HSE06, relaxed": -0.49}, {"member": "cell 2, site 144", "r²SCAN": -0.07, "HSE06": -0.12, "DD-PBE0": -1.11, "HISS": -1.12, "HSE06, relaxed": -0.19}, {"member": "cell 3, site 74", "r²SCAN": -0.34, "HSE06": -0.31, "DD-PBE0": -1.26, "HISS": -1.11, "HSE06, relaxed": -0.36}, {"member": "cell 4, site 124", "r²SCAN": -0.73, "HSE06": -0.7, "DD-PBE0": -1.69, "HISS": -1.66, "HSE06, relaxed": -0.77}, {"member": "cell 5, site 155", "r²SCAN": -0.26, "HSE06": -0.34, "DD-PBE0": -1.37, "HISS": -1.41, "HSE06, relaxed": -0.43}, {"member": "cell 6, site 122", "r²SCAN": -0.32, "HSE06": -0.15, "DD-PBE0": -1.07, "HISS": -0.85, "HSE06, relaxed": -0.22}, {"member": "cell 7, site 104", "r²SCAN": -0.02, "HSE06": -0.05, "DD-PBE0": -1.05, "HISS": -0.98, "HSE06, relaxed": -0.11}, {"member": "cell 8, site 129", "r²SCAN": -0.47, "HSE06": -0.41, "DD-PBE0": -1.38, "HISS": -1.31, "HSE06, relaxed": -0.47}], "agreement": {"margin": 0.05, "all methods": {"on_each_member's_sign": {"agree": 7, "disagree": 0, "too_close_to_tell": 1}, "on_each_pair's_order": {"agree": 18, "disagree": 6, "too_close_to_tell": 4}}, "HSE06 against r²SCAN": {"on_each_member's_sign": {"agree": 7, "disagree": 0, "too_close_to_tell": 1}, "on_each_pair's_order": {"agree": 22, "disagree": 1, "too_close_to_tell": 5}, "mean_difference": 0.0188, "mean_absolute_difference_as_percent_of_the_mean_size": 17.9, "mean_absolute_difference_in_changes_between_members_as_percent_of_their_mean_size": 33.3}, "DD-PBE0 against r²SCAN": {"on_each_member's_sign": {"agree": 7, "disagree": 0, "too_close_to_tell": 1}, "on_each_pair's_order": {"agree": 19, "disagree": 2, "too_close_to_tell": 7}, "mean_difference": -0.958, "mean_absolute_difference_as_percent_of_the_mean_size": 291.3, "mean_absolute_difference_in_changes_between_members_as_percent_of_their_mean_size": 47.1}, "HISS against r²SCAN": {"on_each_member's_sign": {"agree": 7, "disagree": 0, "too_close_to_tell": 1}, "on_each_pair's_order": {"agree": 18, "disagree": 6, "too_close_to_tell": 4}, "mean_difference": -0.885, "mean_absolute_difference_as_percent_of_the_mean_size": 269.2, "mean_absolute_difference_in_changes_between_members_as_percent_of_their_mean_size": 82.7}, "HSE06, relaxed against r²SCAN": {"on_each_member's_sign": {"agree": 7, "disagree": 0, "too_close_to_tell": 1}, "on_each_pair's_order": {"agree": 21, "disagree": 2, "too_close_to_tell": 5}, "mean_difference": -0.0512, "mean_absolute_difference_as_percent_of_the_mean_size": 23.2, "mean_absolute_difference_in_changes_between_members_as_percent_of_their_mean_size": 36.5}}}]}